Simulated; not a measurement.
{"material": "Hf₂Ni on AlN(10-10)", "family": "contacts to nitride semiconductors", "design": {"semiconductor": "AlN", "face": "(10-10)", "contact": "Hf2Ni"}, "name": "Hf₂Ni on AlN(10-10)", "semiconductor": "AlN", "semiconductor_face": "(10-10)", "contact": "Hf2Ni", "contact_structure": "relaxed from COD 1524523", "contact_space_group": "I4/mcm", "spin": "none, so any magnetic order is left out", "terminating_element": null, "segregated_element": null, "method": "Periodic cells of alternating semiconductor and contact, each with two interfaces and its own orientation of the contact, which takes the strain. The learned potential PET-MAD chose each cell's endings and arrangement. Our DFT code then relaxed all but the semiconductor's middle in r²SCAN (PAW, 480 eV). A barrier joins r²SCAN's Fermi level to the bulk's HSE06 band edges through the electrostatic potential in that middle, with spin–orbit coupling in the valence edge. It and the interface energy are means of the cell's two interfaces. The interface energy is against the bulk semiconductor and the strained contact, whose strain energy is the learned potential's, at the chemical potentials given, which are in the middle of any range that is left free, and against the pure element for any added atoms. That with no reservoir has each cell at the potentials that favour it least, of those that the two crystals allow. A relaxation has settled once its forces are under 0.12 eV/Å and the next step promises under 0.03 eV, or once they are under 0.35 eV/Å and two steps have gained under 0.03 eV.", "check_against_measurements": {"summary": "This method failed its comparison with measurements on such contacts. Against published electron barriers of 13 contacts on GaN and AlN, it was 1.16 eV off (root mean square), though studies of n-type and p-type layers differ by more than that among themselves. Within one study, the difference between two contacts was 1.00 eV off, which is worse than the 0.42 eV of predicting none. AlGaN₂, BN, most compounds and interface energies are unchecked. That comparison came before the search was made to favour stoichiometric faces, and a rerun of most of its cases was still worse than predicting none. The calculated gaps of GaN and AlN are 3.15 and 5.61 eV, against a measured 3.43 (Liu et al., MRS Proceedings) and 6.02 (Physical Review B 82, 075208, 2010). So these values are this method's, and aren't known to be a real contact's.", "properties": {}}, "notes": ["every interface is clean and at 0 K; the search lets the outer 3 to 4 Å of each crystal mix, which for a reactive metal can take up most or all of the contact, as that may be only 11 Å thick", "the search is short and can miss the lowest arrangement, and the barriers have no image lowering or band bending", "the k-mesh is shifted to leave out the zone's centre, so states at a band's very edge aren't sampled; a negative barrier means that the Fermi level lies in the band, and its size is rough", "VASP supplied the band edges' small steps from the k-mesh to the true extrema, and the spin–orbit shift", "in choosing the cells, any more or less N than a stoichiometric face has was priced at whichever end of the semiconductor's range of chemical potentials favours it least"], "electron_barrier_eV": 2.62, "hole_barrier_eV": 2.99, "hse06_band_gap_eV": 5.61, "interface_energy_J_per_m2": 1.28, "interface_energy_with_no_reservoir_J_per_m2": 1.36, "values_are": "means over the cells", "cells_without_a_result": 0, "barrier_standard_error_eV": 0.22, "barrier_standard_error_is": "from these cells' scatter", "chemical_potentials_against_the_elements_eV": {"Al": -1.63, "N": -1.63, "Hf": -0.24, "Ni": -0.48}, "cells": [{"contact_face": "(112)", "contact_strains_percent": [3.4, -4.6], "area_angstrom2": 46.3, "formula": "Al54Hf24N54Ni12", "electron_barrier_eV": 2.4, "hole_barrier_eV": 3.21, "interface_energy_J_per_m2": 1.08, "k_mesh": [6, 4, 1], "largest_force_eV_per_angstrom": 0.064, "relaxation_settled": true, "thickest_mixed_layer_angstrom": 0.0, "contact_atoms": 36, "contact_atoms_over_3.6_angstrom_from_the_semiconductors": 22, "structure_from_the_learned_potential": {"lattice_angstrom": [[0.0, 4.974, 0.0], [-9.318, 0.0, 0.0], [-4.654, 1.874, 38.486]], "species": ["Ni", "Ni", "Hf", "Hf", "Hf", "Hf", "Ni", "Ni", "Hf", "Hf", "Hf", "Al", "N", "Al", "Al", "N", "N", "N", "Al", "N", "N", "Al", "Al", "Al", "Al", "N", "N", "N", "Al", "N", "N", "Al", "Al", "N", "Al", "N", "N", "N", "Al", "Al", "Al", "Al", "N", "Al", "N", "Al", "N", "Al", "N", "Al", "N", "Al", "N", "Al", "N", "Al", "N", "Al", "N", "Al", "N", "Al", "N", "Al", "N", "Al", "N", "Al", "N", "Al", "N", "Al", "N", "Al", "N", "Al", "N", "Al", "N", "Al", "N", "Al", "N", "Al", "N", "Al", "N", "Al", "N", "Al", "N", "Al", "N", "Al", "N", "Al", "N", "Al", "N", "Al", "N", "Al", "N", "Al", "Al", "N", "N", "Al", "Al", "N", "N", "Al", "N", "N", "N", "Al", "Al", "N", "Al", "Hf", "Hf", "Hf", "Ni", "Ni", "Hf", "Hf", "Hf", "Hf", "Ni", "Ni", "Hf", "Hf", "Ni", "Ni", "Hf", "Hf", "Hf", "Hf", "Ni", "Ni", "Hf", "Hf", "Hf", "Hf"], "cartesian_positions_angstrom": [[-2.275, 3.779, -17.155], [-7.042, 3.779, -17.154], [-3.121, 1.182, -17.114], [-6.191, 1.177, -17.111], [-9.315, 2.699, -16.297], [-4.657, 3.516, -15.784], [-2.158, 2.608, -14.985], [-7.153, 2.609, -14.989], [-1.609, 0.202, -14.396], [-7.712, 0.204, -14.398], [-4.663, 0.959, -14.043], [-9.323, 2.489, -13.243], [-9.32, 0.555, -13.102], [-6.115, 3.197, -13.009], [-3.208, 3.191, -13.008], [-3.1, 0.152, -12.962], [-6.224, 0.155, -12.961], [-0.003, 3.061, -11.373], [-9.319, 4.965, -11.288], [-6.208, 3.087, -11.144], [-3.113, 3.087, -11.143], [-3.097, 5.002, -11.095], [-6.224, 5.003, -11.094], [-7.797, 2.486, -10.35], [-1.525, 2.485, -10.349], [-1.514, 0.594, -10.326], [-7.807, 0.594, -10.326], [-4.66, 0.609, -10.27], [-4.661, 2.492, -10.269], [-7.782, 3.08, -8.557], [-1.538, 3.08, -8.556], [-1.536, 4.979, -8.511], [-7.784, 4.979, -8.511], [-4.66, 3.086, -8.499], [-4.66, 4.979, -8.467], [-6.228, 0.598, -7.626], [-3.093, 0.598, -7.626], [-9.319, 0.599, -7.618], [-9.318, 2.495, -7.622], [-3.092, 2.498, -7.621], [-6.227, 2.498, -7.622], [-6.216, 0.013, -5.818], [-6.216, 3.088, -5.837], [-3.102, 0.013, -5.818], [-3.102, 3.088, -5.837], [0.0, 0.013, -5.818], [-0.0, 3.088, -5.838], [-7.765, 2.501, -4.931], [-7.765, 0.602, -4.931], [-4.659, 2.501, -4.931], [-4.659, 0.602, -4.931], [-1.553, 2.501, -4.931], [-1.553, 0.602, -4.931], [-4.659, 0.014, -3.138], [-4.659, 3.089, -3.138], [-1.553, 0.014, -3.138], [-1.553, 3.089, -3.138], [-7.765, 0.014, -3.138], [-7.765, 3.089, -3.138], [-6.212, 2.501, -2.242], [-6.212, 0.602, -2.242], [-3.106, 2.501, -2.242], [-3.106, 0.602, -2.242], [0.0, 2.501, -2.242], [0.0, 0.602, -2.242], [-3.106, 0.014, -0.448], [-3.106, 3.089, -0.448], [0.0, 0.014, -0.448], [0.0, 3.089, -0.448], [-6.212, 0.014, -0.448], [-6.212, 3.089, -0.448], [-4.659, 2.501, 0.448], [-4.659, 0.602, 0.448], [-1.553, 2.501, 0.448], [-1.553, 0.602, 0.448], [-7.765, 2.501, 0.448], [-7.765, 0.602, 0.448], [-1.553, 0.014, 2.242], [-1.553, 3.089, 2.242], [-7.765, 0.014, 2.242], [-7.765, 3.089, 2.242], [-4.659, 0.014, 2.242], [-4.659, 3.089, 2.242], [-3.106, 2.501, 3.138], [-3.106, 0.602, 3.138], [0.0, 2.501, 3.138], [0.0, 0.602, 3.138], [-6.212, 2.501, 3.138], [-6.212, 0.602, 3.138], [0.0, 0.014, 4.931], [0.0, 3.089, 4.931], [-6.212, 0.014, 4.931], [-6.212, 3.089, 4.931], [-3.106, 0.014, 4.931], [-3.106, 3.089, 4.931], [-1.544, 2.505, 5.822], [-1.546, 0.603, 5.86], [-7.773, 2.504, 5.822], [-7.773, 0.603, 5.859], [-4.659, 2.494, 5.794], [-4.659, 0.6, 5.818], [-4.658, 4.962, 7.574], [-4.657, 3.073, 7.594], [-7.793, 4.988, 7.649], [-1.522, 4.989, 7.649], [-1.528, 3.092, 7.634], [-7.787, 3.092, 7.634], [-6.221, 2.479, 8.454], [-3.094, 2.481, 8.454], [-6.203, 0.588, 8.488], [-3.114, 0.589, 8.49], [0.002, 2.541, 8.584], [0.001, 0.639, 8.652], [-6.199, 3.06, 10.226], [-3.115, 3.062, 10.228], [-6.12, 4.942, 10.251], [-3.196, 4.945, 10.252], [-9.316, 3.196, 10.389], [-9.313, 0.2, 10.535], [-4.66, 2.244, 11.36], [-1.616, 2.982, 11.681], [-7.7, 2.98, 11.682], [-7.146, 0.577, 12.242], [-2.163, 0.579, 12.242], [-4.656, 4.669, 13.059], [-9.314, 0.594, 13.566], [-6.191, 2.047, 14.392], [-3.125, 2.046, 14.393], [-2.262, 4.42, 14.417], [-7.051, 4.419, 14.417], [0.002, 3.097, 15.239], [-4.66, 4.516, 15.981], [-6.979, 3.164, 16.725], [-2.332, 3.164, 16.726], [-7.81, 0.66, 16.711], [-1.501, 0.658, 16.712], [-4.655, 2.002, 17.55], [0.002, 3.106, 18.211], [-2.318, 1.952, 19.034], [-6.991, 1.95, 19.034], [-3.148, 4.462, 19.048], [-6.16, 4.461, 19.047], [0.003, 0.585, 19.784], [-4.656, 2.035, 20.527]]}, "structure_relaxed_in_r2scan": {"lattice_angstrom": [[0.0, 4.974, 0.0], [-9.318, 0.0, 0.0], [-4.656, 1.967, 38.432]], "species": ["Ni", "Ni", "Hf", "Hf", "Hf", "Hf", "Ni", "Ni", "Hf", "Hf", "Hf", "Al", "N", "Al", "Al", "N", "N", "N", "Al", "N", "N", "Al", "Al", "Al", "Al", "N", "N", "N", "Al", "N", "N", "Al", "Al", "N", "Al", "N", "N", "N", "Al", "Al", "Al", "Al", "N", "Al", "N", "Al", "N", "Al", "N", "Al", "N", "Al", "N", "Al", "N", "Al", "N", "Al", "N", "Al", "N", "Al", "N", "Al", "N", "Al", "N", "Al", "N", "Al", "N", "Al", "N", "Al", "N", "Al", "N", "Al", "N", "Al", "N", "Al", "N", "Al", "N", "Al", "N", "Al", "N", "Al", "N", "Al", "N", "Al", "N", "Al", "N", "Al", "N", "Al", "N", "Al", "N", "Al", "Al", "N", "N", "Al", "Al", "N", "N", "Al", "N", "N", "N", "Al", "Al", "N", "Al", "Hf", "Hf", "Hf", "Ni", "Ni", "Hf", "Hf", "Hf", "Hf", "Ni", "Ni", "Hf", "Hf", "Ni", "Ni", "Hf", "Hf", "Hf", "Hf", "Ni", "Ni", "Hf", "Hf", "Hf", "Hf"], "cartesian_positions_angstrom": [[-2.271, 3.805, -17.156], [-7.047, 3.805, -17.157], [-3.159, 1.193, -17.088], [-6.159, 1.193, -17.088], [-9.318, 2.793, -16.257], [-4.659, 3.509, -15.774], [-2.155, 2.632, -14.982], [-7.163, 2.632, -14.983], [-1.602, 0.226, -14.402], [-7.716, 0.226, -14.402], [-4.659, 0.969, -14.066], [-9.318, 2.534, -13.255], [-9.318, 0.587, -13.094], [-6.117, 3.192, -13.015], [-3.201, 3.192, -13.015], [-3.099, 0.148, -12.956], [-6.219, 0.148, -12.956], [-0.0, 3.079, -11.355], [-9.318, 4.981, -11.301], [-6.208, 3.09, -11.136], [-3.11, 3.09, -11.136], [-3.097, 5.003, -11.11], [-6.221, 5.003, -11.11], [-7.796, 2.496, -10.363], [-1.522, 2.496, -10.363], [-1.514, 0.605, -10.32], [-7.804, 0.605, -10.32], [-4.659, 0.612, -10.262], [-4.659, 2.494, -10.282], [-7.781, 3.086, -8.546], [-1.537, 3.086, -8.547], [-1.535, 4.986, -8.526], [-7.783, 4.986, -8.526], [-4.659, 3.09, -8.491], [-4.659, 4.982, -8.482], [-6.227, 0.6, -7.621], [-3.091, 0.6, -7.621], [-9.318, 0.603, -7.614], [-9.318, 2.499, -7.629], [-3.092, 2.502, -7.629], [-6.226, 2.502, -7.629], [-6.216, 0.014, -5.828], [-6.216, 3.088, -5.83], [-3.102, 0.014, -5.828], [-3.102, 3.088, -5.83], [-0.0, 0.013, -5.827], [-0.0, 3.088, -5.831], [-7.765, 2.501, -4.931], [-7.765, 0.602, -4.931], [-4.659, 2.501, -4.931], [-4.659, 0.602, -4.931], [-1.553, 2.501, -4.931], [-1.553, 0.602, -4.931], [-4.659, 0.014, -3.138], [-4.659, 3.089, -3.138], [-1.553, 0.014, -3.138], [-1.553, 3.089, -3.138], [-7.765, 0.014, -3.138], [-7.765, 3.089, -3.138], [-6.212, 2.501, -2.242], [-6.212, 0.602, -2.242], [-3.106, 2.501, -2.242], [-3.106, 0.602, -2.242], [0.0, 2.501, -2.242], [0.0, 0.602, -2.242], [-3.106, 0.014, -0.448], [-3.106, 3.089, -0.448], [0.0, 0.014, -0.448], [0.0, 3.089, -0.448], [-6.212, 0.014, -0.448], [-6.212, 3.089, -0.448], [-4.659, 2.501, 0.448], [-4.659, 0.602, 0.448], [-1.553, 2.501, 0.448], [-1.553, 0.602, 0.448], [-7.765, 2.501, 0.448], [-7.765, 0.602, 0.448], [-1.553, 0.014, 2.242], [-1.553, 3.089, 2.242], [-7.765, 0.014, 2.242], [-7.765, 3.089, 2.242], [-4.659, 0.014, 2.242], [-4.659, 3.089, 2.242], [-3.106, 2.501, 3.138], [-3.106, 0.602, 3.138], [0.0, 2.501, 3.138], [0.0, 0.602, 3.138], [-6.212, 2.501, 3.138], [-6.212, 0.602, 3.138], [0.0, 0.014, 4.931], [0.0, 3.089, 4.931], [-6.212, 0.014, 4.931], [-6.212, 3.089, 4.931], [-3.106, 0.014, 4.931], [-3.106, 3.089, 4.931], [-1.543, 2.501, 5.836], [-1.546, 0.599, 5.848], [-7.774, 2.501, 5.836], [-7.772, 0.599, 5.848], [-4.659, 2.492, 5.806], [-4.659, 0.599, 5.807], [-4.659, 4.96, 7.584], [-4.658, 3.07, 7.582], [-7.792, 4.985, 7.662], [-1.525, 4.985, 7.662], [-1.528, 3.089, 7.626], [-7.789, 3.089, 7.626], [-6.219, 2.472, 8.465], [-3.098, 2.472, 8.465], [-6.202, 0.582, 8.483], [-3.115, 0.582, 8.483], [0.0, 2.531, 8.596], [0.0, 0.631, 8.639], [-6.211, 3.062, 10.209], [-3.106, 3.062, 10.209], [-6.118, 4.946, 10.267], [-3.198, 4.946, 10.267], [-9.317, 3.178, 10.382], [-9.317, 0.183, 10.542], [-4.658, 2.264, 11.392], [-1.617, 2.973, 11.692], [-7.7, 2.973, 11.692], [-7.169, 0.54, 12.239], [-2.145, 0.54, 12.238], [-4.657, 4.712, 13.038], [-9.316, 0.578, 13.556], [-6.163, 2.078, 14.378], [-3.152, 2.078, 14.379], [-2.252, 4.447, 14.461], [-7.062, 4.447, 14.461], [0.002, 3.069, 15.159], [-4.657, 4.617, 15.991], [-6.956, 3.212, 16.719], [-2.358, 3.212, 16.719], [-7.817, 0.683, 16.692], [-1.496, 0.683, 16.692], [-4.657, 2.103, 17.578], [0.002, 3.142, 18.16], [-2.306, 2.043, 19.018], [-7.008, 2.043, 19.018], [-3.16, 4.577, 19.047], [-6.153, 4.577, 19.047], [0.002, 0.622, 19.727], [-4.657, 2.238, 20.617]]}}, {"contact_face": "(110)", "contact_strains_percent": [2.9, -4.6], "area_angstrom2": 46.3, "formula": "Al54Hf28N54Ni16", "electron_barrier_eV": 2.84, "hole_barrier_eV": 2.77, "interface_energy_J_per_m2": 1.48, "k_mesh": [6, 4, 1], "largest_force_eV_per_angstrom": 0.085, "relaxation_settled": true, "thickest_mixed_layer_angstrom": 0.0, "contact_atoms": 44, "contact_atoms_over_3.6_angstrom_from_the_semiconductors": 30, "structure_from_the_learned_potential": {"lattice_angstrom": [[0.0, 4.974, 0.0], [-9.318, 0.0, 0.0], [4.655, 2.463, 41.353]], "species": ["Hf", "Hf", "Hf", "Hf", "Hf", "Hf", "Ni", "Ni", "Ni", "Ni", "Hf", "Hf", "Al", "Al", "Al", "N", "N", "N", "N", "N", "Al", "Al", "N", "Al", "Al", "Al", "N", "N", "Al", "N", "N", "Al", "N", "N", "Al", "Al", "Al", "N", "Al", "N", "Al", "N", "Al", "N", "Al", "N", "Al", "N", "Al", "N", "Al", "N", "Al", "N", "Al", "N", "Al", "N", "Al", "N", "Al", "N", "Al", "N", "Al", "N", "Al", "N", "Al", "N", "Al", "N", "Al", "N", "Al", "N", "Al", "N", "Al", "N", "Al", "N", "Al", "N", "Al", "N", "Al", "N", "Al", "N", "Al", "N", "Al", "N", "Al", "N", "Al", "Al", "Al", "N", "N", "N", "N", "Al", "N", "N", "Al", "Al", "Al", "N", "Al", "Al", "N", "N", "N", "N", "N", "Al", "Al", "Al", "Hf", "Hf", "Ni", "Ni", "Ni", "Ni", "Hf", "Hf", "Hf", "Hf", "Hf", "Hf", "Hf", "Hf", "Ni", "Ni", "Ni", "Ni", "Hf", "Hf", "Hf", "Hf", "Hf", "Hf", "Hf", "Hf", "Ni", "Ni", "Ni", "Ni", "Hf", "Hf"], "cartesian_positions_angstrom": [[-8.504, 1.51, -16.103], [-0.88, 3.988, -16.073], [-3.889, 3.971, -16.026], [-5.5, 1.536, -16.023], [-6.978, 4.12, -14.613], [-2.407, 1.369, -14.588], [-0.025, 0.27, -13.787], [-2.378, 3.913, -13.667], [-6.964, 1.533, -13.658], [-4.681, 0.292, -13.635], [-0.01, 2.742, -13.166], [-4.678, 2.796, -12.845], [-6.161, 5.014, -11.325], [-3.17, 5.016, -11.301], [-0.007, 5.016, -11.292], [-3.203, 3.084, -11.23], [-6.113, 3.078, -11.223], [-9.316, 3.092, -11.144], [-7.739, 0.591, -10.393], [-1.589, 0.6, -10.39], [-7.711, 2.492, -10.342], [-1.606, 2.498, -10.342], [-4.668, 0.611, -10.272], [-4.663, 2.48, -10.131], [-7.755, 4.981, -8.557], [-1.565, 4.984, -8.556], [-7.746, 3.078, -8.555], [-1.574, 3.081, -8.556], [-4.662, 4.984, -8.474], [-4.658, 3.097, -8.427], [-9.319, 0.594, -7.671], [-9.318, 2.499, -7.654], [-6.225, 0.601, -7.622], [-3.097, 0.602, -7.623], [-6.235, 2.494, -7.584], [-3.084, 2.496, -7.584], [-6.216, 0.013, -5.817], [-6.216, 3.09, -5.819], [-3.101, 0.013, -5.818], [-3.101, 3.091, -5.819], [0.0, 0.016, -5.846], [-0.0, 3.084, -5.858], [-7.765, 2.501, -4.931], [-7.765, 0.602, -4.931], [-4.659, 2.501, -4.931], [-4.659, 0.602, -4.931], [-1.553, 2.501, -4.931], [-1.553, 0.602, -4.931], [-4.659, 0.014, -3.138], [-4.659, 3.089, -3.138], [-1.553, 0.014, -3.138], [-1.553, 3.089, -3.138], [-7.765, 0.014, -3.138], [-7.765, 3.089, -3.138], [-6.212, 2.501, -2.242], [-6.212, 0.602, -2.242], [-3.106, 2.501, -2.242], [-3.106, 0.602, -2.242], [0.0, 2.501, -2.242], [0.0, 0.602, -2.242], [-3.106, 0.014, -0.448], [-3.106, 3.089, -0.448], [0.0, 0.014, -0.448], [0.0, 3.089, -0.448], [-6.212, 0.014, -0.448], [-6.212, 3.089, -0.448], [-4.659, 2.501, 0.448], [-4.659, 0.602, 0.448], [-1.553, 2.501, 0.448], [-1.553, 0.602, 0.448], [-7.765, 2.501, 0.448], [-7.765, 0.602, 0.448], [-1.553, 0.014, 2.242], [-1.553, 3.089, 2.242], [-7.765, 0.014, 2.242], [-7.765, 3.089, 2.242], [-4.659, 0.014, 2.242], [-4.659, 3.089, 2.242], [-3.106, 2.501, 3.138], [-3.106, 0.602, 3.138], [0.0, 2.501, 3.138], [0.0, 0.602, 3.138], [-6.212, 2.501, 3.138], [-6.212, 0.602, 3.138], [0.0, 0.014, 4.931], [0.0, 3.089, 4.931], [-6.212, 0.014, 4.931], [-6.212, 3.089, 4.931], [-3.106, 0.014, 4.931], [-3.106, 3.089, 4.931], [-1.557, 2.5, 5.818], [-1.558, 0.604, 5.819], [-7.76, 2.501, 5.818], [-7.76, 0.605, 5.819], [-4.658, 2.503, 5.846], [-4.659, 0.598, 5.858], [-1.574, 4.982, 7.584], [-7.741, 4.984, 7.584], [-4.658, 4.987, 7.653], [-7.754, 3.09, 7.623], [-1.563, 3.089, 7.622], [-4.658, 3.082, 7.67], [-9.316, 0.612, 8.427], [-0.0, 2.499, 8.475], [-3.085, 0.593, 8.554], [-6.231, 0.596, 8.554], [-6.222, 2.499, 8.554], [-3.094, 2.496, 8.557], [-0.001, 4.967, 10.131], [-0.006, 3.099, 10.274], [-6.261, 4.986, 10.341], [-3.05, 4.98, 10.341], [-6.244, 3.088, 10.389], [-3.077, 3.079, 10.393], [-4.655, 0.607, 11.142], [-1.452, 0.594, 11.223], [-7.859, 0.599, 11.228], [-4.663, 2.529, 11.29], [-7.824, 2.531, 11.301], [-1.5, 2.531, 11.328], [-0.015, 0.309, 12.844], [-4.668, 0.25, 13.164], [-0.02, 2.777, 13.629], [-2.301, 4.01, 13.644], [-7.032, 1.419, 13.657], [-4.68, 2.753, 13.783], [-7.065, 3.846, 14.579], [-2.32, 1.626, 14.604], [-0.84, 4.012, 16.018], [-8.549, 1.474, 16.019], [-5.54, 1.489, 16.065], [-3.847, 3.988, 16.097], [-7.031, 3.962, 17.566], [-2.346, 1.519, 17.572], [-0.031, 2.738, 18.345], [-4.695, 0.251, 18.353], [-7.027, 1.48, 18.379], [-2.356, 3.996, 18.388], [-0.03, 0.248, 19.167], [-4.694, 2.734, 19.168], [-6.21, 0.236, 20.673], [-1.541, 2.722, 20.673], [-7.844, 2.741, 20.674], [-3.184, 0.253, 20.673], [-4.695, 2.733, 22.176], [-0.031, 0.245, 22.177], [-7.028, 1.472, 22.965], [-2.358, 3.988, 22.957], [-4.696, 0.245, 22.992], [-0.033, 2.731, 22.998], [-7.035, 3.951, 23.779], [-2.348, 1.506, 23.772]]}, "structure_relaxed_in_r2scan": {"lattice_angstrom": [[0.0, 4.974, 0.0], [-9.318, 0.0, 0.0], [4.653, 2.434, 41.346]], "species": ["Hf", "Hf", "Hf", "Hf", "Hf", "Hf", "Ni", "Ni", "Ni", "Ni", "Hf", "Hf", "Al", "Al", "Al", "N", "N", "N", "N", "N", "Al", "Al", "N", "Al", "Al", "Al", "N", "N", "Al", "N", "N", "Al", "N", "N", "Al", "Al", "Al", "N", "Al", "N", "Al", "N", "Al", "N", "Al", "N", "Al", "N", "Al", "N", "Al", "N", "Al", "N", "Al", "N", "Al", "N", "Al", "N", "Al", "N", "Al", "N", "Al", "N", "Al", "N", "Al", "N", "Al", "N", "Al", "N", "Al", "N", "Al", "N", "Al", "N", "Al", "N", "Al", "N", "Al", "N", "Al", "N", "Al", "N", "Al", "N", "Al", "N", "Al", "N", "Al", "Al", "Al", "N", "N", "N", "N", "Al", "N", "N", "Al", "Al", "Al", "N", "Al", "Al", "N", "N", "N", "N", "N", "Al", "Al", "Al", "Hf", "Hf", "Ni", "Ni", "Ni", "Ni", "Hf", "Hf", "Hf", "Hf", "Hf", "Hf", "Hf", "Hf", "Ni", "Ni", "Ni", "Ni", "Hf", "Hf", "Hf", "Hf", "Hf", "Hf", "Hf", "Hf", "Ni", "Ni", "Ni", "Ni", "Hf", "Hf"], "cartesian_positions_angstrom": [[-8.499, 1.579, -16.103], [-0.875, 4.025, -16.072], [-3.88, 4.019, -16.008], [-5.499, 1.594, -15.999], [-6.984, 4.179, -14.624], [-2.39, 1.397, -14.597], [-0.011, 0.293, -13.762], [-2.361, 3.951, -13.659], [-6.968, 1.563, -13.635], [-4.67, 0.324, -13.597], [0.008, 2.761, -13.174], [-4.685, 2.822, -12.862], [-6.164, 5.014, -11.331], [-3.168, 5.019, -11.316], [-0.004, 5.024, -11.287], [-3.201, 3.088, -11.217], [-6.115, 3.086, -11.2], [-9.317, 3.096, -11.138], [-7.733, 0.599, -10.37], [-1.593, 0.603, -10.372], [-7.708, 2.497, -10.353], [-1.611, 2.5, -10.357], [-4.665, 0.614, -10.265], [-4.658, 2.481, -10.149], [-7.754, 4.983, -8.564], [-1.566, 4.985, -8.565], [-7.748, 3.082, -8.542], [-1.572, 3.084, -8.545], [-4.661, 4.986, -8.489], [-4.658, 3.098, -8.424], [-9.319, 0.595, -7.662], [-9.319, 2.501, -7.661], [-6.224, 0.601, -7.615], [-3.096, 0.602, -7.616], [-6.232, 2.496, -7.594], [-3.085, 2.496, -7.593], [-6.216, 0.013, -5.825], [-6.216, 3.091, -5.812], [-3.102, 0.013, -5.826], [-3.101, 3.091, -5.812], [-0.0, 0.016, -5.853], [-0.0, 3.084, -5.849], [-7.765, 2.501, -4.931], [-7.765, 0.602, -4.931], [-4.659, 2.501, -4.931], [-4.659, 0.602, -4.931], [-1.553, 2.501, -4.931], [-1.553, 0.602, -4.931], [-4.659, 0.014, -3.138], [-4.659, 3.089, -3.138], [-1.553, 0.014, -3.138], [-1.553, 3.089, -3.138], [-7.765, 0.014, -3.138], [-7.765, 3.089, -3.138], [-6.212, 2.501, -2.242], [-6.212, 0.602, -2.242], [-3.106, 2.501, -2.242], [-3.106, 0.602, -2.242], [0.0, 2.501, -2.242], [0.0, 0.602, -2.242], [-3.106, 0.014, -0.448], [-3.106, 3.089, -0.448], [0.0, 0.014, -0.448], [0.0, 3.089, -0.448], [-6.212, 0.014, -0.448], [-6.212, 3.089, -0.448], [-4.659, 2.501, 0.448], [-4.659, 0.602, 0.448], [-1.553, 2.501, 0.448], [-1.553, 0.602, 0.448], [-7.765, 2.501, 0.448], [-7.765, 0.602, 0.448], [-1.553, 0.014, 2.242], [-1.553, 3.089, 2.242], [-7.765, 0.014, 2.242], [-7.765, 3.089, 2.242], [-4.659, 0.014, 2.242], [-4.659, 3.089, 2.242], [-3.106, 2.501, 3.138], [-3.106, 0.602, 3.138], [0.0, 2.501, 3.138], [0.0, 0.602, 3.138], [-6.212, 2.501, 3.138], [-6.212, 0.602, 3.138], [0.0, 0.014, 4.931], [0.0, 3.089, 4.931], [-6.212, 0.014, 4.931], [-6.212, 3.089, 4.931], [-3.106, 0.014, 4.931], [-3.106, 3.089, 4.931], [-1.557, 2.5, 5.825], [-1.557, 0.603, 5.812], [-7.761, 2.5, 5.826], [-7.76, 0.604, 5.812], [-4.659, 2.502, 5.852], [-4.659, 0.597, 5.849], [-1.573, 4.982, 7.594], [-7.744, 4.982, 7.593], [-4.659, 4.986, 7.661], [-7.755, 3.088, 7.615], [-1.564, 3.087, 7.615], [-4.66, 3.081, 7.662], [-9.316, 0.61, 8.424], [-0.001, 2.498, 8.49], [-3.088, 0.594, 8.542], [-6.23, 0.596, 8.545], [-6.224, 2.498, 8.565], [-3.094, 2.495, 8.564], [0.002, 4.966, 10.149], [-0.005, 3.099, 10.265], [-6.269, 4.985, 10.357], [-3.048, 4.982, 10.352], [-6.251, 3.088, 10.372], [-3.074, 3.084, 10.37], [-4.657, 0.608, 11.138], [-1.455, 0.597, 11.2], [-7.858, 0.599, 11.218], [-4.662, 2.535, 11.287], [-7.826, 2.53, 11.317], [-1.504, 2.524, 11.331], [-0.025, 0.33, 12.862], [-4.65, 0.27, 13.174], [-0.012, 2.804, 13.598], [-2.308, 4.04, 13.637], [-7.018, 1.454, 13.658], [-4.667, 2.773, 13.762], [-7.048, 3.871, 14.595], [-2.324, 1.68, 14.626], [-0.837, 4.065, 16.001], [-8.535, 1.516, 16.007], [-5.531, 1.522, 16.072], [-3.837, 4.05, 16.103], [-7.039, 3.983, 17.555], [-2.336, 1.564, 17.564], [-0.031, 2.761, 18.323], [-4.697, 0.273, 18.335], [-7.019, 1.497, 18.394], [-2.363, 4.035, 18.402], [-0.034, 0.266, 19.159], [-4.696, 2.752, 19.192], [-6.221, 0.237, 20.673], [-1.555, 2.744, 20.674], [-7.845, 2.737, 20.672], [-3.187, 0.271, 20.673], [-4.698, 2.742, 22.154], [-0.036, 0.256, 22.188], [-7.022, 1.477, 22.952], [-2.366, 4.015, 22.946], [-4.7, 0.258, 23.012], [-0.036, 2.746, 23.024], [-7.044, 3.957, 23.79], [-2.341, 1.538, 23.784]]}}], "notes_on_the_results": {"notes": ["the search could add or remove atoms at the chemical potentials given, as if from a reservoir, and the interface energy includes what that gained; had the two crystals been their only source, with pure elements left over, the same cells would give 1.36 J/m², or less if those elements reacted in turn"]}, "run_times": ["structure search with the learned potential PET-MAD, 4 runs (99 to 152 atoms): 584 to 1,403 s each on 16 vCPUs (AMD EPYC).", "r²SCAN relaxation in our DFT code, 2 runs (144 to 152 atoms): 320 to 359 s each on 16 vCPUs (AMD EPYC).", "r²SCAN single point in our DFT code (144 atoms): 999 s on 16 vCPUs (AMD EPYC).", "r²SCAN single point in our DFT code (152 atoms): 324 s on 16 vCPUs (AMD EPYC)."]}